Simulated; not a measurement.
{"formula": "BiSbP", "space_group": "P-1", "property": "relaxed structure and formation energy", "method": {"name": "r²SCAN+rVV10", "program": "our DFT code", "known_error": "On layered crystals in our tests, it missed measured formation enthalpies by 0.08 eV per atom and volumes by 1.9% on average. Its competing phases and elements may have used any of our builds. Put on one zero, their energies agreed within 0.13 meV per atom in nine of ten, but about one magnetic run in fifty ended in another state."}, "notes": ["The hull is built from a list of measured and predicted phases of these elements, in the same method. Most of those were relaxed by a learned potential and then loosely by DFT, which in a few left the potential's cell as it was.", "Without spin–orbit coupling, which lowers free atoms of Tl, Pb, Bi and Po, the cohesive energy is too high.", "The states at the Fermi level are averaged over about 0.1 eV.", "Our list of phases has no other structure of this formula, so none was compared."], "structure": {"cell": {"a": 4.489, "b": 6.371, "c": 6.969, "alpha": 110.81, "beta": 103.24, "gamma": 101.68}, "sites": [["Bi", "2i", 0.1259, 0.4218, 0.3081], ["Sb", "2i", 0.2017, 0.9095, 0.3183], ["P", "2i", 0.4579, 0.8295, 0.0124]], "relaxed_in": "r²SCAN+rVV10", "before_relaxation": {"source": "a calculated one from the Alexandria database", "space_group": "P-1", "cell": {"a": 4.512, "b": 6.416, "c": 7.065, "alpha": 110.54, "beta": 103.8, "gamma": 100.45}, "sites": [["Bi", "2i", 0.123, 0.4199, 0.3072], ["Sb", "2i", 0.2036, 0.907, 0.3142], ["P", "2i", 0.4666, 0.8314, 0.0129]]}}, "values": {"formation_energy_eV_per_atom": 0.083, "energy_above_hull_meV_per_atom": null, "cohesive_energy_eV_per_atom": 2.88, "band_gap_eV": 0.0, "states_at_fermi_level_per_eV_per_atom": 0.17, "unenhanced_sommerfeld_coefficient_mJ_per_K2_per_mol_of_atoms": 0.41, "density_g_per_cm3": 6.97, "volume_Å3_per_atom": 28.72, "magnetic_order": "none", "formation_energy_with_spin_orbit_eV_per_atom": 0.1, "band_gap_with_spin_orbit_eV": 0.0, "states_at_fermi_level_with_spin_orbit_per_eV_per_atom": 0.13, "dimensions_of_bonding": 2, "is_polar": false, "nearest_neighbours_Å": {"P–P": 2.2, "Sb–P": 2.59, "Bi–P": 2.74}, "neighbours": {"Bi": "2 P at 2.74 and 3.41 Å, 2 Sb at 3.03 and 3.37 Å and 1 Bi at 3.06 Å [1 more P at 3.81 Å]", "Sb": "2 P at 2.59 and 3.35 Å, 1 Sb at 2.91 Å and 1 Bi at 3.03 Å [1 more P at 3.70 Å]", "P": "1 P at 2.20 Å, 2 Sb at 2.59 and 3.35 Å and 2 Bi at 2.74 and 3.41 Å"}, "lowest_mixture_of_other_formulas": null, "energy_above_that_mixture_meV_per_atom": null}, "notes_on_the_results": {"notes": ["DFT reaches this structure both by itself and after a learned potential has taken the relaxation's first steps. No distortion of lower symmetry was looked for, except any that an order of spins or orbitals brings, so the crystal may be unstable against one.", "The values with spin–orbit coupling rest on a further run, with no atom moved. All the others leave it out. In our tests on six compounds, our DFT code and VASP differed by 0.01 eV per atom on average in the coupling's effect on the formation energy. The coupling's change in the states at the Fermi level is only rough, above all near a band's edge, since its tetrahedra aren't corrected for the bands' curvature.", "The strongest bonds, judged by their lengths, form layers, and the shortest contact between those is Sb–P at 3.35 Å.", "The formation energy is relative to rhombohedral Bi, rhombohedral Sb and black P (measured enthalpies usually start from red P or else from white P, which lies higher).", "No moments survive from a start with parallel spins.", "It has no gap, as the valence and conduction bands overlap, by at least 0.66 eV.", "With spin–orbit coupling it has no gap, as the valence and conduction bands overlap by at least 0.39 eV. Without it there is none, as they overlap by at least 0.66 eV. The two overlaps come from different k-points, so a change in them needn't all be the coupling's."]}, "run_times": {"relaxation_and_ground_state": ["The learned potential PET-MAD, first guess at the structure, which DFT may not use (6 atoms): 16 s on 4 vCPUs (AMD EPYC).", "Our DFT code, r²SCAN+rVV10 single point, 3 runs (6 atoms): from 10 s (200 k-points, light settings) to 16 s (60 k-points, spin-polarised) on 4 vCPUs, summing to 41 s.", "Our DFT code, r²SCAN+rVV10 single point (6 atoms, 200 k-points, spin-polarised, light settings): 7 s on 16 vCPUs (AMD EPYC).", "Our DFT code, r²SCAN+rVV10 relaxation, 5 runs (6 atoms): from 11 s (96 k-points, 6 steps) to 42 s (539 k-points, 12 steps) on 16 vCPUs (AMD EPYC), summing to 1.8 min.", "Our DFT code, r²SCAN+rVV10 single point with band energies, 3 runs (6 atoms, 324 k-points): from 9 s (bands at 112 k-points) to 21 s (bands at 724 k-points) on 16 vCPUs (AMD EPYC), summing to 40 s.", "Our DFT code, r²SCAN+rVV10 single point with density of states (6 atoms, 112 k-points, 896-point k-mesh for the density of states): 9 s on 16 vCPUs (AMD EPYC).", "Our DFT code, r²SCAN+rVV10+SOC single point with density of states (6 atoms, 112 k-points, 896-point k-mesh for the density of states): 21 s on 16 vCPUs (AMD EPYC).", "Our DFT code, r²SCAN+rVV10+SOC single point with band energies (6 atoms, 112 k-points, bands at 14 k-points): 11 s on 16 vCPUs (AMD EPYC).", "Together these used 56 vCPU-minutes."]}}